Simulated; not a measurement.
{"formula": "ZrS3", "space_group": "P2_1/m", "property": "relaxed structure and ground state", "method": {"name": "r²SCAN+D3", "program": "dft", "in_general": "The crystal is relaxed with density functional theory in a plane-wave PAW code, using r²SCAN+D3, with spin. That is r²SCAN, a meta-GGA functional, with the D3(BJ) correction for dispersion forces. DFT starts from a learned potential's guess (PET-MAD or PET-OMat) where that lies near the starting structure, and from the starting structure too where the guess goes far. A few collinear magnetic orders are tried wherever a moment survives, and the relaxation keeps the starting symmetry unless such an order lowers it. All this is at 0 K, for perfectly ordered crystals, without zero-point energy, spin–orbit coupling or a Hubbard U. D3 adds an attraction between pairs of atoms, whose strength goes by their elements and their numbers of neighbours. It is used with Becke–Johnson damping and without its three-body term. D4 has one, but its pair terms differ too, since they depend on charges and have other fitted numbers. In the binding between layers, chains or molecules, that difference outweighed the triples in about half of 38 crystals that we compared. For some elements the pairs' strength can change abruptly with the number of neighbours, which put steps of up to 75 meV per atom in the energies of their measured crystals as we scaled the cells. Such steps turned up with Cr, Mn, Fe, Co, Ni, Ge, Mo, Tc, Ru, Pd, In, Sn, W, Re, Tl and Pb, though seldom with some of them."}, "structure": {"cell": {"a": 5.138, "b": 3.633, "c": 8.993, "beta": 97.27}, "sites": [["Zr", "2e", 0.2158, 0.25, 0.3451], ["S", "2e", 0.0266, 0.25, 0.8286], ["S", "2e", 0.6252, 0.25, 0.8322], ["S", "2e", 0.7377, 0.25, 0.4456]], "relaxed_in": "r²SCAN+D3", "starting_structure": "a calculated one from the Materials Project", "before_relaxation": {"space_group": "P2_1/m", "cell": {"a": 5.178, "b": 3.652, "c": 9.198, "beta": 97.42}, "sites": [["Zr", "2e", 0.2152, 0.25, 0.3482], ["S", "2e", 0.0234, 0.25, 0.8238], ["S", "2e", 0.6257, 0.25, 0.8241], ["S", "2e", 0.7379, 0.25, 0.4472]]}}, "values": {"volume_Å3_per_atom": 20.81, "density_g_per_cm3": 3.74, "formation_energy_eV_per_atom": -1.441, "band_gap_eV": 1.45, "least_direct_gap_eV": 1.55, "magnetic_order": "none"}, "notes_on_the_results": {"notes": ["Relaxed ZrS₃: space group P2_1/m, 8 atoms in the primitive cell, 20.81 Å³ per atom, 3.74 g/cm³", "Neighbours: Zr has 8 S (4 at 2.61, 2 at 2.62 and 2 at 2.72 Å). S1 has 1 S at 2.07 Å and 2 Zr at 2.61 Å. S2 has 1 S at 2.07 Å and 2 Zr at 2.62 Å. S3 has 4 Zr (2 at 2.61 and 2 at 2.72 Å). The shortest Zr–Zr distance is 3.63 Å.", "The strongest bonds, judged by their lengths, form layers, and the shortest contact between those is S–S at 3.62 Å.", "Formation energy: −1.441 eV per atom, from ω-Zr (space group P6/mmm; r²SCAN+D3 puts this form 16 meV per atom lower than hcp Zr) and orthorhombic S₈ (space group Fddd).", "Magnetism: no moments survive from a start with parallel spins.", "Band gap (r²SCAN+D3): 1.45 eV, indirect, from a point near k = (0.22, 0, −0.03) to the zone-boundary point k = (0, 0, 0.5). The least direct gap is 1.55 eV, at the zone-boundary point k = (0, 0, 0.5). Here k is in the reciprocal axes of the conventional cell."]}, "run_times": {"this_calculation": ["r²SCAN+D3 single point (8 atoms, 60 k-points, spin-polarised): 7 s on 4 vCPUs (AMD EPYC).", "r²SCAN+D3 relaxation (8 atoms, 60 k-points, 8 steps): 13 s on 4 vCPUs (Intel Xeon).", "r²SCAN+D3 relaxation (8 atoms, 252 k-points, 3 steps): 5 s on 16 vCPUs (Intel Xeon).", "r²SCAN+D3 single point with band energies, 3 runs (8 atoms, 60 k-points): from 4 s (bands at 10 k-points) to 10 s (bands at 125 k-points) on 4 vCPUs (AMD EPYC), summing to 20 s.", "s-dftd3, D3 dispersion energies at several volumes (8 atoms): 1 s on 4 vCPUs (AMD EPYC).", "Together these used 4.1 vCPU-minutes."]}}